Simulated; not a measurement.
{"formula": "Ni6GaSb", "space_group": "P4/mmm", "property": "plasma frequency and Fermi velocity", "method": {"name": "r²SCAN", "program": "The DFT code and BoltzTraP2 26.3.1", "known_error": "In our tests on 28 metals, its plasma frequencies missed the measured ones by 13% in the median and were mostly too high, most of all in the magnets Fe and FeSn, at 1.7 and 2.6 times the measured."}, "notes": ["BoltzTraP2 interpolated the bands from 300 irreducible k-points. The sums over the Fermi surface are at 300 K, without spin–orbit coupling. The plasma frequency is Drude's, unscreened. All electrons are taken to have one mean free path λ, which isn't calculated. Correlations that make electrons heavier are left out.", "These are the figures of the magnetic order that is given, and can change much with that order."], "caution": "The crystal's structure or ground state is in some doubt; see the notes after the results.", "structure": {"cell": {"a": 3.623, "c": 7.188}, "sites": [["Ni", "1a", 0, 0, 0], ["Ni", "1b", 0, 0, 0.5], ["Ni", "4i", 0, 0.5, 0.2397], ["Ga", "1c", 0.5, 0.5, 0], ["Sb", "1d", 0.5, 0.5, 0.5]], "relaxed_in": "r²SCAN", "starting_structure": "a calculated one from the Alexandria database"}, "values": {"plasma_frequency_eV": 1.67, "rms_fermi_velocity_1e5_m_per_s": 1.33, "resistivity_times_mean_free_path_1e-16_ohm_m2": 29.7, "lowest_plasma_frequency_eV": 1.18, "highest_plasma_frequency_eV": 1.87, "resistivity_times_mean_free_path_along_best_axis_1e-16_ohm_m2": 24.5, "resistivity_times_mean_free_path_along_worst_axis_1e-16_ohm_m2": 51.3}, "ground_state": {"method": "r²SCAN", "program": "dft", "energy_above_hull_meV_per_atom": 6, "magnetic_order": "antiferromagnetic", "kind_of_order_is_decided_in_this_method": false}, "notes_on_the_results": {"notes": ["The plasma frequency is 1.87 eV in the ab plane and 1.18 along c, with a root mean square of 1.67. On their own k-mesh, these sums have 0.71 states per eV and atom at the Fermi level.", "The resistivity times λ is 24.5 × 10⁻¹⁶ Ω m² in the ab plane and 51.3 along c, with a harmonic mean of 29.7.", "The remaining notes are on the crystal's structure and ground state.", "The magnetic order is undecided, since the lowest states are too close to rank with confidence. DFT often gives a metal weak moments that the real one lacks, so this one's may not be real."]}, "run_times": {"this_property": ["r²SCAN single point with band energies, 5 runs (16 atoms, 484 k-points, spin-polarised): from 42 s (bands at 56 k-points) to 83 s (bands at 320 k-points) on 16 vCPUs (AMD EPYC), summing to 4.8 min.", "BoltzTraP2, band interpolation and Boltzmann transport, 3 runs (16 atoms, 24 bands): from 8 s (56 irreducible k-points) to 9 s (300 irreducible k-points) on 4 vCPUs (AMD EPYC), summing to 25 s.", "Together these used 79 vCPU-minutes."]}}